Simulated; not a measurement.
{"formula": "CrSnO2", "space_group": "R-3m", "property": "electric field gradients and quadrupole couplings", "method": {"name": "r²SCAN+U (U = 1 eV on Cr)", "program": "dft", "known_error": "In our tests on 74 crystals, none a known magnet or with a U, 83 quadrupole couplings lay typically 10% from the measured ones, but small ones can be far off, and in four salts with nearly degenerate d orbitals Fe's Mössbauer splittings were mostly 1.6 to 3 times too large."}, "notes": ["The gradients are for atoms at rest. Vzz is the tensor's principal value of largest size. A coupling is the size of eQVzz/h, for the isotope's tabulated quadrupole moment Q (Stone, IAEA, INDC(NDS)-0833, 2021).", "Spin–orbit coupling is left out, which can move the gradients at and beside Sn. In our tests it moved some heavy elements' by next to nothing, and Bi's in Bi₂Se₃ by over half.", "The gradients are those of the magnetic state, whose order, uneven filling of the orbitals or slight distortion can give a site a gradient or an asymmetry that the structure's symmetry forbids. Where it makes a site's atoms differ, the largest is given. An NQR line leaves out the hyperfine field of that order, which would split it.", "The remaining notes are on the crystal's structure and ground state.", "r²SCAN+U can choose the wrong magnetic order, or give one to a crystal that really has none."], "caution": "Some of these results are doubtful; see the notes after them.", "structure": {"cell": {"a": 3.062, "c": 19.649}, "sites": [["Cr", "3a", 0, 0, 0], ["Sn", "3b", 0, 0, 0.5], ["O", "6c", 0, 0, 0.3833]], "relaxed_in": "r²SCAN+U (U = 1 eV on Cr)", "starting_structure": "a calculated one from the Alexandria database"}, "values": {"sites": {"Cr": {"Vzz_1e21_V_per_m2": 2.12, "asymmetry": 0.0, "isotope": "53Cr", "quadrupole_coupling_size_MHz": 7.71, "highest_NQR_line_MHz": 3.85}, "Sn": {"Vzz_1e21_V_per_m2": 18.4, "asymmetry": 0.0}, "O": {"Vzz_1e21_V_per_m2": 1.15, "asymmetry": 0.0, "Vzz_axis": "along c", "isotope": "17O", "quadrupole_coupling_size_MHz": 0.714, "highest_NQR_line_MHz": 0.214}}}, "ground_state": {"method": "r²SCAN+U", "program": "dft", "energy_above_hull_meV_per_atom": 95, "magnetic_order": "ferromagnetic", "kind_of_order_is_decided_in_this_method": false}, "notes_on_the_results": {"notes": ["By Löwdin's projections, O's p orbital along the axis of Vzz holds 1.64 electrons, and the two across it 1.70 each on average. These counts move charge from anions to cations, so they compare only between sites with like neighbours, and to about 0.03 electron. In our tests an imbalance of under 0.2 electron followed the gradient poorly.", "At Cr and Sn, a coarser mesh of k-points may change the gradient by up to a quarter, or by 0.04 × 10²¹ V/m² where it is small.", "The remaining notes are on the crystal's structure and ground state.", "The magnetic order is undecided, since the lowest states are too close to rank with confidence.", "The electrons with a U may settle in several states, and this is the lowest that a search found in this cell.", "The crystal comes out as a metal with its U, which suits insulators: a U favours moments, and an order of charges or orbitals that would open a gap can be missed."]}, "run_times": {"this_property": ["r²SCAN+U single point with electric field gradients, 2 runs (4 atoms, spin-polarised): 18 s (10,584 k-points) and 30 s (21,600 k-points) on 16 vCPUs (AMD EPYC).", "r²SCAN+U single point (4 atoms, 6,400 k-points, spin-polarised): 13 s on 16 vCPUs (AMD EPYC).", "Together these used 16 vCPU-minutes."]}}